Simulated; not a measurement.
{"formula": "HfCuGe", "space_group": "Pnma", "property": "Bader charges", "method": {"name": "r²SCAN, with Bader's analysis of the density", "program": "our DFT code", "known_error": "In our tests on over 100 crystals, our DFT code's and VASP's mean charges of an element differed by 0.01 e in the median, and by about 0.3 e at most, in perchlorates, where our DFT code's match a calculation with all the electrons."}, "notes": ["A Bader charge is not an oxidation state: in a salt it's usually smaller, and in an alloy it also counts how the atoms share the space.", "Our own script averages the atoms' charges, and gives any maximum of the density on a bond between two like atoms of a non-metal or metalloid to those atoms.", "Electrons between the atoms, as in an electride, count as an atom's unless the density has a maximum there.", "The values leave out spin–orbit coupling.", "The remaining notes are on the crystal's structure and ground state.", "A real form can lie above another if it is made at high pressure or temperature. DFT can also misrank two forms, as r²SCAN puts rutile above anatase, and hcp Co above bcc."], "caution": "The crystal's structure or ground state is in some doubt; see the notes after the results.", "values": {"mean_charges_e": {"Hf": 1.49, "Cu": -0.41, "Ge": -1.08}, "mean_basin_volumes_Å3": {"Hf": 14.5, "Cu": 13.7, "Ge": 18.9}}, "structure": {"cell": {"a": 6.477, "b": 3.944, "c": 7.374}, "sites": [["Hf", "4c", 0.0113, 0.25, 0.1928], ["Cu", "4c", 0.1697, 0.25, 0.5776], ["Ge", "4c", 0.2776, 0.25, 0.8977]], "relaxed_in": "r²SCAN", "starting_structure": "a calculated one from the Materials Project"}, "ground_state": {"method": "r²SCAN", "program": "our DFT code", "energy_above_hull_meV_per_atom": 16, "magnetic_order": "none"}, "notes_on_the_results": {"notes": ["The remaining notes are on the crystal's structure and ground state.", "The crystal lies 16 meV per atom above another structure of this formula, one from the Materials Project in space group I4/mmm."]}, "run_times": {"this_property": ["Our DFT code, r²SCAN single point with Bader charges (12 atoms, 450 k-points): 71 s on 4 vCPUs (AMD EPYC)."]}}